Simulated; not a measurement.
{"step": "Ir(cod)(Cp)* + H* → Ir(cod)* + CpH*", "abbreviations": {"cod": "1,5-cyclooctadiene, C8H12", "CpH": "cyclopentadiene, C5H6", "Cp": "cyclopentadienyl, C5H5"}, "face": "Ir(100)", "about": "Part of a network of reactions for the thermal atomic layer deposition of Ir on itself. The slab was cut from the crystal at rev-vdW-DF2's lattice (a = 3.859 Å), and is 7.7 Å thick, with its lowest 60% of atoms held. In rev-vdW-DF2 its surface energy is 22% above that of the lowest face that was tried, (111). In rev-vdW-DF2's tests of this slab with Cl, CO and an adatom, a finer k-mesh than the energies' moved an energy of adsorption by up to 0.009 eV (0.5%), a wider cell (where the site was the same) by 0.02 eV (0.9%), and more held layers by 0.06 eV (3.3%), where the percentages are of those energies' mean size. This face is as it was cut. A real clean Ir(100) takes on a denser, nearly hexagonal top layer, which many adsorbates undo, and which wasn't calculated.", "method": "Plane-wave PAW DFT in our DFT code. rev-vdW-DF2 made the structures and vibrations, from starts that learned potentials proposed, and r²SCAN+rVV10, optB88-vdW and RPBE are single points on those structures. optB88-vdW is close kin to rev-vdW-DF2, so their agreement shows little, and RPBE has no dispersion, so it binds large fragments too weakly. A star marks what is adsorbed. Each fragment is alone in its cell on a clean face, where a film that grows is crowded and rough. Energies are electronic, with no zero-point energy unless they say so. The slab is Ir125, with its lowest 75 atoms held, in a cell of 1.86 nm² by 30 Å, with a dipole correction. Its k-mesh is 2×2 shifted for structures and 3×3 shifted for energies, which are extrapolated from a Gaussian smearing of 0.2 eV. Each energy had a search for lower electronic states. rev-vdW-DF2's also tested for a magnet, and the other methods have spin only where it found one. Wavenumbers are with the slab held still, so by the reduced mass the stretch of a bond to one of its atoms is too low, by up to about half where that atom is much the lighter. Reactants and products are each at their lowest found, and apart, from runs that aren't among those timed here. For a metal complex that any cycle doses, a whole silane, H2, O2, O3 and N2O, that is only among the forms in which it lands from the gas. Atoms count as bonded within 1.22 times the sum of their covalent radii plus 0.1 Å, and hollows of different stacking aren't told apart.", "search": "The learned potential PET-MAD began 64 scans, and refined the lowest. Another learned potential climbed from 32 copies of the lowest tops. DFT tried 4 of the lowest paths, and a lower one may exist. Moves between sites and conformers are taken to be faster than the step. One calculator jumped between all these structures, which is the likely cause of any warning on its trajectory's energy.", "known_errors": ["Against 15 barriers of small molecules on Ru, Rh, Ir and NiAl, derived from measurements (three are those of functionals that match molecular beams, one of them RPBE), the mean absolute error was 0.41 eV (46% of the mean size) in rev-vdW-DF2, 0.50 (55%) in r²SCAN+rVV10, 0.35 (39%) in optB88-vdW and 0.16 (18%) in RPBE. On average rev-vdW-DF2 put the 7 from the gas 0.56 eV (77%) too low, the 5 splittings on the surface 0.29 eV (31%) too low and the 3 recombinations 0.28 eV (22%) too high. In rev-vdW-DF2, 29 differences between them of over 0.2 eV (0.87 on average) were 58% off, and 86% had the right sign. So rev-vdW-DF2 missed our pass mark (0.2 eV and 25%, with differences under 50% off and 85% right in sign). RPBE met it. Trends between faces are barely tested. No measured case had a halogen, a precursor or a large ligand, or was on Mo or a silicide.", "In all 26 whole reactions that were checked against tabulated enthalpies (of metal halides, carbonyls and RuO₄), all four methods put the way from the gaseous precursor to the film too far uphill, by a mean 1.6 to 1.9 eV a molecule (47% to 57% of the mean size). Their spread doesn't show this error, and how it's shared among the steps is unknown.", "A random 162 steps were searched again on PET-MAD alone, about three times as hard and from another seed. In rev-vdW-DF2 its top was over 0.1 eV lower (about 14% of a typical barrier) in 24, and that much higher in 11. Only 10 of the lower ones were converged saddles that lead to the products, and those were at most 0.5 eV lower.", "As a test of the program alone, VASP made r²SCAN+rVV10 single points on the same structures for 1099 steps of smaller fragments without spin. Its barriers differed from our DFT code's by a mean 0.004 eV (0.6% of their mean size), and by at most 0.03."], "outcome": "On the lowest proposed path DFT couldn't converge this step's saddle, so the barrier is only an estimate, which may be too high or too low. The top is no stationary point: DFT relaxed it with its reacting coordinates held where PET-MAD's path was highest, and with springs on any other bond within the adsorbate that was about to part. Its distances from the slab were held too, as a first relaxation slid away from that point or was otherwise unsound. ", "reaction_energy_eV": {"rev-vdW-DF2": -3.24, "r²SCAN+rVV10": -3.35, "optB88-vdW": -3.31, "RPBE": -2.68, "range": "0.67 eV, 21% of their mean size (0.11 eV without RPBE)", "signs": "agree"}, "in_rev-vdW-DF2": {"apart": {"Ir(cod)(Cp)*": "C to 1 Ir (×5)", "H*": "H to 2 Ir", "Ir(cod)*": "Ir to 4 Ir", "CpH*": "C to 1 Ir (×4)"}, "at_the_top": {"bonds_to_the_slab_Å": {"C22–Ir(s)": [2.17], "C24–Ir(s)": [2.34, 2.5], "C26–Ir(s)": [2.19], "C28–Ir(s)": [2.14], "C30–Ir(s)": [2.12], "H32–Ir(s)": [1.8, 1.81]}, "own_bonds_Å": {"Ir1–C2": 2.12, "Ir1–C4": 2.09, "C2–C4": 1.44, "C4–C6": 1.51, "C6–C9": 1.54, "Ir1–C12": 2.11, "C9–C12": 1.52, "Ir1–C14": 2.09, "C12–C14": 1.44, "C14–C16": 1.51, "C2–C19": 1.52, "C16–C19": 1.54, "Ir1–C24": 2.19, "C22–C24": 1.48, "Ir1–C26": 2.49, "C24–C26": 1.49, "C26–C28": 1.5, "C22–C30": 1.49, "C28–C30": 1.51}, "bader_charge_e": -0.03, "bader_charges_e": {"Ir1": 0.46, "C2": -0.07, "C4": -0.05, "C6": 0.05, "C9": 0.05, "C12": -0.07, "C14": -0.07, "C16": 0.05, "C19": 0.05, "C22": -0.12, "C24": -0.27, "C26": -0.21, "C28": -0.09, "C30": -0.09}, "work_function_eV": {"clean": 5.81, "with_it": 4.08}, "d_band_centre_of_the_bonded_atoms_when_clean_eV": -2.03, "largest_move_of_a_slab_atom_Å": 0.11}}, "notes": ["Ir(cod)(Cp)* is taken as it lands from the gas, with no full bond from its Ir to the slab. A form with one may be much lower, and may be the one in which it lands on another face.", "Whatever has over nine atoms other than H is in a wider cell than the rest. Each energy is taken against its own cell's clean slab."], "run_times": ["a search for a fragment's poses with the learned potential PET-MAD (156 atoms): 2,049 s on 16 vCPUs (Intel Xeon).", "a search for a step's saddles with the learned potential PET-MAD (157 atoms): 8,580 s on 16 vCPUs (Intel Xeon).", "rev-vdW-DF2 search for a saddle and its ends in our DFT code, with the learned potential PET-MAD choosing the steps (157 atoms): 13,033 s on 16 vCPUs (Intel Xeon).", "rev-vdW-DF2 relaxation of a slab in our DFT code (125 atoms): 186 s on 16 vCPUs (Intel Xeon).", "a run of our DFT code that needed more memory, 2 runs (125 to 157 atoms): 231 to 315 s each on 16 vCPUs (AMD EPYC, Intel Xeon).", "rev-vdW-DF2 single point on a slab in our DFT code, with a search for lower electronic states, 2 runs (125 to 157 atoms): 464 to 959 s each on 32 vCPUs (AMD EPYC).", "r²SCAN+rVV10 single point on a slab in our DFT code, with a search for lower electronic states, 2 runs (125 to 157 atoms): 579 to 1,051 s each on 16 vCPUs (AMD EPYC, Intel Xeon).", "optB88-vdW single point on a slab in our DFT code, with a search for lower electronic states, 2 runs (125 to 157 atoms): 213 to 358 s each on 16 vCPUs (AMD EPYC, Intel Xeon).", "RPBE single point on a slab in our DFT code, with a search for lower electronic states, 2 runs (125 to 157 atoms): 152 to 171 s each on 16 vCPUs (AMD EPYC).", "rev-vdW-DF2 single point on a slab in our DFT code, with a search for lower electronic states (125 atoms): 294 s on 16 vCPUs (Intel Xeon).", "searches for saddles and their ends with a learned potential, and not DFT (157 atoms): 25 s on one shared H100.", "rev-vdW-DF2 relaxation of a held top in our DFT code, with the learned potential PET-MAD choosing the steps (157 atoms): 283 s on 16 vCPUs (AMD EPYC).", "rev-vdW-DF2 force constants of an adsorbate by finite differences in our DFT code, 6 runs (157 atoms): 1,448 to 6,250 s each on 16 vCPUs (AMD EPYC, Intel Xeon)."]}